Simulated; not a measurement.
{"formula": "Ca3Au7Si2", "space_group": "P2/m", "property": "optical response and colour of a metal", "method": {"name": "r²SCAN", "program": "dft", "known_error": "In our tests on 21 metals, its reflectance near 633 nm missed the measured one by 4 percentage points in the median, but by 19 to 28 in copper, TiN and AuAl₂, and in an earlier test by 38 in VN."}, "notes": ["The spectrum is that of independent particles, without local fields or spin–orbit coupling. The free electrons' damping isn't calculated, but taken as 0.1 eV. The transitions between bands are smeared by 0.1 eV, and their lifetimes, which would smooth peaks and dips, are left out.", "A reflectance is a flat surface's at normal incidence, and the colour is that of its mirror reflection in daylight. They and ε are means over polarisations. The film is free-standing and has that mean ε, and the sunlight is AM1.5G. The sphere is far smaller than the wavelength, and a value for a range is a mean over photon energy.", "r²SCAN puts the filled d bands of Au too high, so any transitions from them begin too low, in a true metal by some tenths of an eV.", "The lowest plasmon is taken as the first energy at which ε₁ rises through zero with an ε₂ under 2, or under 5 if that zero is sharp. The strongest peak of energy loss can lie far higher. Over 8 eV ε₁ often grazes zero, so the plasmon can be many eV wide, and another zero could have counted. Its energy hasn't been tested against measurement."], "structure": {"cell": {"a": 4.706, "b": 4.365, "c": 12.446, "beta": 96.54}, "sites": [["Ca", "1a", 0, 0, 0], ["Ca", "2n", 0.294, 0.5, 0.6377], ["Au", "1e", 0.5, 0.5, 0], ["Au", "2m", 0.2407, 0, 0.4397], ["Au", "2m", 0.4282, 0, 0.8281], ["Au", "2n", 0.1909, 0.5, 0.1848], ["Si", "2m", 0.066, 0, 0.25]], "relaxed_in": "r²SCAN", "starting_structure": "a calculated one from the Alexandria database"}, "values": {"unscreened_plasma_energy_of_free_electrons_eV": 4.35, "least_unscreened_plasma_energy_over_polarisations_eV": 3.51, "polarisation_of_plasmon_and_onset": "in the direction in which the crystal conducts best", "lowest_plasmon_eV": 10.68, "interband_onset_eV": null, "reflectance_percent": {"450 nm": 52, "550 nm": 56, "633 nm": 58, "650 nm": 58}, "permittivity_at_633_nm": {"ε1": -4.9, "ε2": 18}, "interband_ε2": {"0.5 eV": 38, "0.75 eV": 25, "1 eV": 22, "1.25 eV": 20, "1.5 eV": 20, "2 eV": 17, "3 eV": 8.5, "5 eV": 5.8}, "plasmonic_quality_−ε1/ε2_at_633_nm": 0.27, "colour_CIELAB": {"L*": 80, "a*": -1, "b*": 5, "C*": 5}, "sunlight_absorbed_by_an_opaque_piece_percent": 41, "daylight_through_a_10_nm_film_percent": 29, "width_of_hyperbolic_range_eV": 0.0, "absorption_of_a_small_sphere_in_water_um2_per_um3": {"400 to 700 nm": 23, "700 to 1350 nm": 6.3}, "mean_interband_ε2_from_800_to_2500_nm": 24}, "ground_state": {"method": "r²SCAN", "program": "dft", "energy_above_hull_meV_per_atom": 34, "magnetic_order": "none"}, "notes_on_the_results": {"notes": ["The free electrons' plasma energy is 4.35 eV (4.8 along b, 4.7 at 7° from c and 3.5 nearly perpendicular to the bc plane). The plasmon is given for light polarised in the direction in which the crystal conducts best. That polarisation's ε₁ first rises through zero at 3.60 eV, but with an ε₂ of 6.7 that is too damped to count as a plasmon. The lowest zero that is sharp, or has little loss, is the plasmon at 10.68 eV.", "For light polarised in the direction in which the crystal conducts best, the ε₂ of the transitions between bands is already over 1 at 0.3 eV, the lowest energy that is looked at, so no onset is given. A clear window, in which it stays under 1 just above the plasmon, is looked for only where the plasmon lies under 5 eV.", "At 633 nm, depending on the polarisation, the reflectance runs from 54 to 63%, a contrast of 9 points.", "The absorption of a small sphere of it in water has no strong, clear peak between 0.5 and 5 eV, but rises to 69 μm² per μm³ by 5 eV. The sphere's plasmon needs ε₁ near −3.5 and a small ε₂.", "From 3.90 eV to 6.00 eV, ε₁ is negative for one polarisation and positive for another, and that is the widest of several such stretches. But to count as hyperbolic it has to be larger in size than ε₂ in both, and no such range is 0.05 eV wide. Within that stretch it comes nearest at 4.20 eV, where ε is −1.5 + 6.6i at 34° from a and 1.1 + 5.2i at 41° from c."]}, "run_times": {"this_property": ["r²SCAN single point with independent-particle optics (12 atoms, 240 k-points, 120-point k-mesh for the optics, 176 bands, k·p interpolation between the k-points): 51 s on 16 vCPUs (AMD EPYC)."]}}